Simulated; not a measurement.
{"formula": "LiMg2RuH7", "space_group": "P6_3/mmc", "property": "point defect", "of": {"defect": "Zn on Li's site"}, "method": {"name": "HSE06 supercell at one k-point, with the atoms held where r²SCAN left them after a search in PBEsol, and corrected for its size", "program": "VASP 6.6.1, with our DFT code for the band gap and the permittivities, and pydefect 0.10.1 for the correction"}, "notes": ["Charges from +1 to −1 were calculated, in a supercell of 88 atoms whose images lie 9.4 Å apart. There, at one mean-value k-point, away from Γ, VASP relaxed twelve defect structures with PBEsol, and then, with r²SCAN, the best at each charge that the defect held. A relaxation stops, often at its first step in the second functional, once it is predicted to gain under 4 meV more in the first or 8 meV in the second, and that gain is counted. One that runs out of steps may have up to 50 meV left. The size correction (after Kumagai and Oba) uses a static permittivity of 6 to 22 by axis.", "In such a compound of Ru, HSE06's gap may be too wide as well as too narrow, and the levels' depths err with it.", "The remaining notes are on the crystal's structure and ground state.", "The gap in r²SCAN is typically 20 to 30% too narrow, by our tests."], "caution": "Some of these results are doubtful; see the notes after them.", "structure": {"cell": {"a": 4.676, "c": 10.605}, "sites": [["Li", "2b", 0, 0, 0.25], ["Mg", "4f", "1/3", "2/3", 0.0755], ["Ru", "2a", 0, 0, 0], ["H", "2c", "1/3", "2/3", 0.25], ["H", "12k", 0.1658, 0.3316, 0.5951]], "relaxed_in": "r²SCAN", "starting_structure": "a measured one, of the deuterated compound, from the Crystallography Open Database"}, "values": {"host_band_gap_eV": 4.54, "stable_charges": [1, -1], "transition_levels": [{"charges": "+1/-1", "above_valence_band_eV": 3.75, "below_conduction_band_eV": 0.8}]}, "ground_state": {"method": "r²SCAN", "program": "our DFT code", "energy_above_hull_meV_per_atom": 0, "magnetic_order": "none"}, "notes_on_the_results": {"notes": ["VASP then ran HSE06 on three of the defect's structures and on the perfect cell, with the atoms held. Those are the states that were stable in r²SCAN or might become so, and the hybrid hasn't tested any other charge. The valence-band top is the perfect cell's highest level, moved by r²SCAN's step from its k-point to the true top, and the gap of 4.5 eV is HSE06's by our DFT code.", "As the Fermi level rises through the gap, the defect's charge goes from +1 to −1. (+1/−1) lies 3.75 eV above the valence-band top and 0.80 eV below the conduction-band bottom. It takes more than one electron at once (negative U), and there the charge 0 lies 0.47 eV higher.", "Counting from the valence-band top, the study from r²SCAN's energies, in the same gap, has (+1/−1) at 3.73 eV.", "At a charge of +1, it has 5 H at 1.94 to 1.99 Å, where Li had 6 H at 2.12 Å (of which 2 H are now 2.49 Å away), and lies 0.5 Å off the site. At a charge of −1, it has 5 H at 1.97 to 2.14 Å, where Li had 6 H at 2.12 Å (of which 4 H are now 3.58 to 3.75 Å away), and lies 2.4 Å off the site.", "At a charge of −1 the extra electrons spread widely from each of the search's usual starting structures that settled in PBEsol, whose conduction band lies too low. So four distorted starting structures were relaxed again at a k-point where that band lies 0.33 eV higher. The lowest structure that kept those electrons localised was relaxed in r²SCAN at the usual k-point, and kept them there too.", "At a charge of −1 it has moved so far that it is really an interstitial beside a vacancy. Only the nearest neighbours are listed, so longer bonds may be left out."], "on_the_method": {"known_error": "Twenty donors' levels were 0.13 eV from measured ones on average, but the eight deeper than 0.1 eV were 0.3 off and the worst 1.2."}}, "run_times": {"this_property": ["Our DFT code, r²SCAN single point (22 atoms, 75 k-points): 7 s on 4 vCPUs (Intel Xeon).", "Our DFT code, HSE06 single point with band energies (22 atoms, 32 k-points, bands at 1 k-point): 15 s on 16 vCPUs (Intel Xeon).", "Our DFT code, r²SCAN single point with band energies (22 atoms, 108 k-points, bands at 4 k-points): 9 s on 4 vCPUs (Intel Xeon).", "Our DFT code, r²SCAN DFPT Γ-point phonons, permittivity and Born charges with their ground state (22 atoms, 75 k-points, further k-points of its own for the field's response): 27 s on 16 vCPUs (AMD EPYC).", "pydefect, finite-size charge corrections, 13 runs: 2 to 5 s each on 4 vCPUs, summing to 43 s.", "Its runs, timed or not, include those on the perfect crystal, and the semilocal search for the defect's structures."]}}